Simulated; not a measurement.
{"formula": "Zr6N", "space_group": "P-31m", "property": "phonon spectrum", "method": {"name": "harmonic phonons by finite displacements in r²SCAN", "program": "The DFT code for the forces and phonopy 4.13 for the interpolation, with our own scripts for the force constants and sums", "known_error": "In our tests on crystals that r²SCAN makes metals without moments, the entropy at 298 K was typically 2% from the measured one and at worst 13% too low (13 crystals), the highest optical frequency at Γ, without any longitudinal shift, typically 4% and at worst 14% (14), and the zone's boundary wasn't tested."}, "notes": ["The force constants are from frozen waves at 6 distinct wavevectors, on a superlattice that is at least 11 Å across.", "The electrons are smeared by 0.15 eV, which weakens any anomaly that comes from the Fermi surface.", "The sums over the modes are given whether or not the crystal survives to each temperature, and leave out anharmonicity, thermal expansion and the electrons' part.", "The k-points can move a metal's low modes far: in our tests a denser mesh raised one by half in one metal, and made a large imaginary one real in another.", "An instability that the Fermi surface causes between the calculated wavevectors could be missed, as could a weak one to a uniform strain.", "The Debye temperature is that of a Debye spectrum with the same mean frequency, and can lie far from the usual one, which rests on the sound waves.", "The dispersion's lines are in the reciprocal axes of the conventional cell, and run from Γ up to the wave that doubles the primitive cell. A point with * is interpolated, which is least sure for the lowest branches, and can make a real mode imaginary."], "structure": {"cell": {"a": 5.686, "c": 5.177}, "sites": [["Zr", "6k", 0.3255, 0, 0.2494], ["N", "1a", 0, 0, 0]], "relaxed_in": "r²SCAN", "starting_structure": "a calculated one, made by putting other elements into a structure from the Materials Project or the Crystallography Open Database and relaxing it with the learned potential PET-OMat"}, "values": {"has_imaginary_modes": false, "highest_frequency_cm-1": 485, "optical_frequencies_at_gamma_cm-1": [109, 109, 140, 140, 141, 141, 160, 161, 161, 165, 168, 168, 188, 203, 253, 452, 484, 484], "frequencies_at_zone_boundary_cm-1": {"A": [72, 72, 85, 85, 93, 93, 138, 138, 147, 155, 173, 175, 198, 198, 200, 200, 213, 243, 456, 483, 483], "M": [79, 85, 96, 103, 111, 113, 145, 146, 148, 156, 156, 160, 163, 172, 179, 184, 200, 228, 456, 480, 484], "L": [89, 103, 103, 117, 127, 128, 136, 151, 154, 160, 163, 164, 177, 181, 186, 188, 201, 236, 455, 481, 481]}, "dispersion_cm-1": {"(ζ, 0, 0)": {"ζ = 0": [0, 0, 0, 109, 109, 140, 140, 141, 141, 160, 161, 161, 165, 168, 168, 188, 203, 253, 452, 484, 484], "ζ = 1/8*": [25, 27, 45, 111, 113, 137, 137, 139, 142, 149, 160, 165, 168, 170, 172, 186, 203, 250, 453, 484, 484], "ζ = 1/4*": [48, 53, 81, 113, 115, 126, 135, 138, 143, 149, 158, 161, 173, 175, 176, 180, 202, 243, 454, 482, 484], "ζ = 3/8*": [68, 75, 100, 103, 114, 116, 141, 146, 147, 150, 156, 158, 171, 174, 178, 181, 200, 233, 455, 480, 484], "ζ = 1/2": [79, 85, 96, 103, 111, 113, 145, 146, 148, 156, 156, 160, 163, 172, 179, 184, 200, 228, 456, 480, 484]}, "(ζ, ζ, 0)": {"ζ = 0": [0, 0, 0, 109, 109, 140, 140, 141, 141, 160, 161, 161, 165, 168, 168, 188, 203, 253, 452, 484, 484], "ζ = 1/6*": [55, 58, 94, 108, 115, 124, 135, 139, 147, 149, 155, 165, 169, 175, 177, 181, 201, 240, 454, 482, 484], "ζ = 1/4*": [75, 77, 92, 104, 118, 123, 143, 148, 150, 150, 154, 161, 166, 173, 179, 183, 197, 229, 455, 481, 483], "ζ = 1/3*": [76, 86, 93, 93, 122, 122, 150, 150, 154, 154, 154, 158, 158, 180, 182, 182, 191, 226, 456, 481, 481], "ζ = 1/2": [79, 85, 96, 103, 111, 113, 145, 146, 148, 156, 156, 160, 163, 172, 179, 184, 200, 228, 456, 480, 484]}, "(0, 0, ζ)": {"ζ = 0": [0, 0, 0, 109, 109, 140, 140, 141, 141, 160, 161, 161, 165, 168, 168, 188, 203, 253, 452, 484, 484], "ζ = 1/8*": [22, 22, 44, 106, 106, 131, 131, 144, 144, 161, 166, 167, 167, 171, 171, 187, 204, 251, 453, 484, 484], "ζ = 1/4": [43, 43, 86, 98, 98, 116, 116, 143, 143, 163, 168, 179, 179, 183, 183, 183, 207, 248, 455, 484, 484], "ζ = 3/8*": [61, 61, 89, 89, 102, 102, 123, 139, 139, 165, 168, 179, 192, 192, 196, 196, 211, 245, 456, 484, 484], "ζ = 1/2": [72, 72, 85, 85, 93, 93, 138, 138, 147, 155, 173, 175, 198, 198, 200, 200, 213, 243, 456, 483, 483]}}, "density_of_states": {"bin_width_cm-1": 25, "percent_of_modes": [0, 1, 3, 9, 13, 16, 21, 15, 4, 4, 0, 0, 0, 0, 0, 0, 0, 0, 5, 10]}, "mean_frequency_cm-1": 195, "mean_frequency_by_element_cm-1": {"Zr": 151, "N": 455}, "debye_temperature_of_the_mean_frequency_K": 373, "widest_gap_cm-1": 199, "branch_groups": [{"branches": 18, "range_cm-1": [0, 253], "kinetic_energy_percent": {"Zr": 99}}, {"branches": 1, "range_cm-1": [452, 456], "kinetic_energy_percent": {"N": 96}}, {"branches": 2, "range_cm-1": [480, 485], "kinetic_energy_percent": {"N": 94}}], "zero_point_energy_meV_per_atom": 36.2, "vibrational_free_energy_meV_per_atom": {"50 K": 36, "100 K": 33, "200 K": 15, "298 K": -12, "600 K": -139, "1000 K": -366}, "vibrational_entropy_J_per_K_mol_atoms": {"50 K": 2.6, "100 K": 10.1, "200 K": 22.6, "298 K": 31.4, "600 K": 48.0, "1000 K": 60.5}, "isochoric_heat_capacity_J_per_K_mol_atoms": {"50 K": 6.5, "100 K": 14.9, "200 K": 20.8, "298 K": 22.8, "600 K": 24.3, "1000 K": 24.7}, "isochoric_specific_heat_at_298_K_J_per_g_K": 0.284, "mean_on_site_force_constant_N_per_m": {"Zr": 137, "N": 176}, "rms_displacement_along_one_axis_at_298_K_Å": {"Zr": 0.074, "N": 0.074}, "rms_displacement_along_one_axis_at_0_K_Å": {"Zr": 0.037, "N": 0.054}, "rms_displacement_by_axis_at_298_K_Å": {"Zr": {"c": 0.073, "perpendicular to c": 0.074}, "N": {"c": 0.074, "perpendicular to c": 0.074}}}, "ground_state": {"method": "r²SCAN", "program": "dft", "energy_above_hull_meV_per_atom": 18, "magnetic_order": "none"}, "notes_on_the_results": {"notes": ["The zone's boundary is listed only where a wave doubles the cell. The softest mode there has 97% of its kinetic energy on Zr, and moves the atoms mostly perpendicular to c."]}, "run_times": {"this_property": ["r²SCAN single point (7 atoms, 768 k-points): 20 s on 4 vCPUs (AMD EPYC).", "r²SCAN single point, 32 runs: from 17 s (7 atoms, 768 k-points) to 3.2 min (28 atoms, 192 k-points) on 16 vCPUs, summing to 44 min.", "phonopy, phonon spectrum and thermal properties from given force constants (7 atoms): 2 s on 4 vCPUs (AMD EPYC).", "phonopy, phonon density of states from given force constants (7 atoms): 2 s on 4 vCPUs (AMD EPYC).", "phonopy, phonon dispersion from given force constants (7 atoms): 2 s on 4 vCPUs (AMD EPYC).", "Together these used 12 vCPU-hours."]}}